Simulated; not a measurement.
{"formula": "C10H14LiN5O3", "space_group": "P-1", "property": "band gap under pressure", "method": {"name": "r²SCAN+rVV10, from cells of slightly less and more volume with the shape and atoms relaxed, at 0 K", "program": "dft", "known_error": "In our tests of r²SCAN on nine mostly stiff crystals without moments, the gap's dE/d ln V was on average 1.0 eV from the measured one and its dE/dP 7 meV per GPa, though a soft crystal's error per GPa can be many times that."}, "notes": ["The remaining notes are on the crystal's structure and ground state.", "In a crystal of molecules, the gap in r²SCAN+rVV10 was typically 35 to 45% narrower than by G₀W₀ in our tests."], "caution": "Some of these results are doubtful; see the notes after them.", "values": {"gap_slope_with_pressure_meV_per_GPa": null, "gap_slope_with_log_volume_eV": null, "least_direct_gap_slope_with_log_volume_eV": null, "hydrostatic_bulk_modulus_GPa": null}, "structure": {"cell": {"a": 9.163, "b": 9.127, "c": 9.356, "alpha": 106.6, "beta": 111.23, "gamma": 103.66}, "sites": [["Li", "2i", 0.0402, 0.2899, 0.467], ["C", "2i", 0.0659, 0.0298, 0.8062], ["C", "2i", 0.1561, 0.5919, 0.217], ["C", "2i", 0.1766, 0.4654, 0.2694], ["C", "2i", 0.2088, 0.9699, 0.8483], ["C", "2i", 0.2236, 0.656, 0.1247], ["C", "2i", 0.2195, 0.0696, 0.4033], ["C", "2i", 0.2714, 0.3698, 0.2412], ["C", "2i", 0.3404, 0.2191, 0.5642], ["C", "2i", 0.3454, 0.3916, 0.8095], ["C", "2i", 0.3479, 0.8343, 0.722], ["O", "2i", 0.0846, 0.1111, 0.3143], ["O", "2i", 0.2055, 0.8812, 0.6933], ["O", "2i", 0.2423, 0.2736, 0.6399], ["N", "2i", 0.0234, 0.5676, 0.3614], ["N", "2i", 0.0589, 0.6518, 0.2765], ["N", "2i", 0.0916, 0.4542, 0.3598], ["N", "2i", 0.2836, 0.7104, 0.0522], ["N", "2i", 0.3546, 0.2977, 0.2171], ["H", "2i", 0.0548, 0.0891, 0.9195], ["H", "2i", 0.0867, 0.1187, 0.7513], ["H", "2i", 0.1691, 0.9663, 0.4316], ["H", "2i", 0.1957, 0.8882, 0.9127], ["H", "2i", 0.2609, 0.4224, 0.859], ["H", "2i", 0.2837, 0.0337, 0.328], ["H", "2i", 0.3295, 0.0757, 0.9305], ["H", "2i", 0.3412, 0.7729, 0.6002], ["H", "2i", 0.3459, 0.7495, 0.7842], ["H", "2i", 0.4094, 0.3193, 0.5423], ["H", "2i", 0.4217, 0.3385, 0.883], ["H", "2i", 0.4291, 0.5033, 0.8156], ["H", "2i", 0.4321, 0.1845, 0.6472], ["H", "2i", 0.4658, 0.9437, 0.7999]], "relaxed_in": "r²SCAN+rVV10", "starting_structure": "a measured one from the Crystallography Open Database"}, "ground_state": {"method": "r²SCAN+rVV10", "program": "dft", "energy_above_hull_meV_per_atom": 320, "band_gap_eV": 3.79, "magnetic_order": "none"}, "notes_on_the_results": {"notes": ["Under pressure the structure rearranges, with atoms moving by up to 0.16 Å, so the numbers that follow may be far off, and don't count as results. With 2% less and more volume (steps of 0.02 in ln V), and the shape and atoms relaxed, the pressure changes by +0.11 and −0.12 GPa, which is a bulk modulus of 5.7 GPa. Each 1% of volume changes a by 0.02%, b by 0.11% and c by 0.90%, and the angles too. The r²SCAN+rVV10 gap changes by 0 meV when squeezed and by +3 meV when stretched, so dE/d ln V is 0.09 eV and dE/dP is −15.4 meV per GPa. The least direct gap changes by +3 meV when squeezed and by +4 meV when stretched, so its dE/d ln V is 0.01 eV and its dE/dP is −2.1 meV per GPa.", "The remaining notes are on the crystal's structure and ground state.", "Its volume ends 6% smaller than in the measured structure from which it began. The calculation leaves out thermal and zero-point expansion."]}, "run_times": {"this_property": ["r²SCAN+rVV10 relaxation in a fixed cell, 11 runs (66 atoms, 4×4×4 k-mesh): from 52 s (1 step) to 8.2 min (9 steps) on 16 vCPUs (Intel Xeon), summing to 35 min.", "r²SCAN+rVV10 single point with band energies, 3 runs (66 atoms): from 39 s (3×3×3 k-mesh, bands at 61 k-points) to 42 s (18 k-points, bands at 64 k-points) on 16 vCPUs (Intel Xeon), summing to 2.0 min.", "Together these used 9.8 vCPU-hours."]}}